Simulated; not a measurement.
{"formula": "K2BaPaTe4", "space_group": "P2/m", "property": "altermagnetism and spin splitting", "method": {"name": "r²SCAN+rVV10", "program": "dft", "known_error": "Its classing of a given order agreed with a second analysis for all 137 antiferromagnets in our tests, so it is as sure as the calculated order and structure."}, "notes": ["These values belong to the calculated collinear order, which may well not be the real one, and another order would have others.", "The values leave out spin–orbit coupling.", "The remaining notes are on the crystal's structure and ground state.", "Few compounds of Pa have been made, so a missing competing phase is likelier than usual.", "A partly filled 5f shell has several states in r²SCAN, and a calculation can end in one that is up to 0.1 eV per atom above the lowest, with another gap and another ranking of the magnetic orders.", "The moments on protactinium are the spins alone, without the orbital moment, which opposes the spin and is usually as large or larger. The real moments on protactinium, and their order, may be quite different, or they may vanish.", "With moments on an open 5f shell, the gap in r²SCAN+rVV10 was typically one to two thirds of HSE06's in our tests, both without spin–orbit coupling, which may narrow them.", "With spin–orbit coupling a gap in r²SCAN+rVV10 is usually too narrow, so it needn't be nearer the real one than the gap without.", "r²SCAN+rVV10 can choose the wrong magnetic order, or give one to a crystal that really has none."], "values": {"is_altermagnet": false, "largest_spin_moment_within_a_sphere_μB": 1.06}, "structure": {"cell": {"a": 8.351, "b": 4.716, "c": 8.477, "beta": 108.39}, "sites": [["K", "1a", 0, 0, 0], ["K", "1e", 0.5, 0.5, 0], ["Ba", "1f", 0, 0.5, 0.5], ["Pa", "1g", 0.5, 0, 0.5], ["Te", "2m", 0.2738, 0, 0.7242], ["Te", "2n", 0.2857, 0.5, 0.2845]], "relaxed_in": "r²SCAN+rVV10", "starting_structure": "a calculated one from the Alexandria database"}, "ground_state": {"method": "r²SCAN+rVV10", "program": "dft", "energy_above_hull_meV_per_atom": 29, "magnetic_order": "antiferromagnetic"}, "notes_on_the_results": {"notes": ["In the calculated order, spins are parallel out to 4.72 Å, and opposed in all of the Pa–Pa pairs at 8.35 Å and in none at 8.48 Å. The real crystal's pattern can be another.", "It isn't an altermagnet, since a translation takes one spin's atoms to the other's, which makes the two spins' bands the same at every k-point. None of the orders that were searched is one."]}}